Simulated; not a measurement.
{"formula": "Ca7Ga3N2", "space_group": "Cmmm", "property": "relaxed structure and formation energy", "method": {"name": "r²SCAN", "program": "dft", "known_error": "On alloys and other crystals with few anions or none in our tests, it missed measured formation enthalpies by 0.05 eV per atom and volumes by 1.5% on average. Its competing phases and elements may have used any of our builds. Put on one zero, their energies agreed within 0.13 meV per atom in nine of ten, but about one magnetic run in fifty ended in another state."}, "notes": ["A learned potential took the relaxation's first steps, and DFT finished it. No distortion of lower symmetry was looked for, except any that an order of spins or orbitals brings, so the crystal may be unstable against one.", "The hull is built from a list of measured and predicted phases of these elements, in the same method. Most of those were relaxed by a learned potential and then loosely by DFT, which in a few left the potential's cell as it was.", "The states at the Fermi level are averaged over about 0.1 eV.", "A label such as Ca1 counts that element's sites, in the structure's order.", "The formation energy is relative to fcc Ca, α-Ga and N₂ molecules.", "Our list of phases has no other structure of this formula, so none was compared."], "values": {"formation_energy_eV_per_atom": -0.704, "energy_above_hull_meV_per_atom": 19, "cohesive_energy_eV_per_atom": 3.43, "band_gap_eV": 0.0, "states_at_fermi_level_per_eV_per_atom": 0.46, "unenhanced_sommerfeld_coefficient_mJ_per_K2_per_mol_of_atoms": 1.09, "density_g_per_cm3": 3.11, "volume_Å3_per_atom": 23.05, "magnetic_order": "none", "dimensions_of_bonding": 3, "is_polar": false, "nearest_neighbours_Å": {"Ca–N": 2.31, "Ga–Ga": 2.9, "Ca–Ga": 3.16}, "neighbours": {"Ca1": "2 N at 2.50 Å (180° apart) and 4 Ga at 3.39 Å", "Ca2": "1 N at 2.31 Å, 6 Ga (2 at 3.16 and 4 at 3.41 Å) and 6 Ca (2 at 3.36, 2 at 3.39 and 2 at 3.41 Å)", "Ca3 and Ca4": "2 N at 2.38 to 2.41 Å (176 to 177° apart), 8 Ca at 3.36 to 3.41 Å and 4 Ga at 3.39 to 3.66 Å", "Ga1": "12 Ca (8 at 3.39 and 4 at 3.43 Å) [cuboctahedron]", "Ga2": "2 Ga at 2.90 Å and 10 Ca (2 at 3.16, 4 at 3.41 and 4 at 3.66 Å) [cuboctahedron]", "N": "6 Ca at 2.31 to 2.50 Å [NCa₆ octahedron]"}, "lowest_mixture_of_other_formulas": [{"formula": "Ca6Ga5N", "space_group": "R-3c", "share_of_atoms": 0.531, "formation_energy_eV_per_atom": -0.672, "structure_is_by_analogy": true}, {"formula": "Ca2N", "space_group": "R-3m", "share_of_atoms": 0.367, "formation_energy_eV_per_atom": -0.897, "structure_is_from": "the Materials Project"}, {"formula": "Ca28Ga11", "space_group": "Imm2", "share_of_atoms": 0.102, "formation_energy_eV_per_atom": -0.362, "structure_is_from": "the Materials Project"}], "energy_above_that_mixture_meV_per_atom": 19}, "structure": {"cell": {"a": 4.761, "b": 24.088, "c": 4.824}, "sites": [["Ca", "2a", 0, 0, 0], ["Ca", "4i", 0, 0.1993, 0], ["Ca", "4i", 0, 0.3988, 0], ["Ca", "4j", 0, 0.1002, 0.5], ["Ga", "2c", 0.5, 0, 0.5], ["Ga", "4j", 0, 0.2843, 0.5], ["N", "4i", 0, 0.1036, 0]], "relaxed_in": "r²SCAN", "before_relaxation": {"source": "a calculated one, made by putting other elements into a structure from the Materials Project or the Crystallography Open Database and relaxing it with the learned potential PET-OMat", "space_group": "Cmmm", "cell": {"a": 4.842, "b": 24.128, "c": 4.833}, "sites": [["Ca", "2a", 0, 0, 0], ["Ca", "4i", 0, 0.1999, 0], ["Ca", "4i", 0, 0.3989, 0], ["Ca", "4j", 0, 0.1002, 0.5], ["Ga", "2c", 0.5, 0, 0.5], ["Ga", "4j", 0, 0.2862, 0.5], ["N", "4i", 0, 0.1034, 0]]}}, "notes_on_the_results": {"notes": ["The relaxed crystal is itself among the listed phases, one built by analogy with a form of Ca₇Tl₃N₂.", "No lower state came from starting with parallel or opposed spins. The first, coarse run had moments, which died in the relaxation."]}, "run_times": {"relaxation_and_ground_state": ["The learned potential PET-MAD, first guess at the structure, which DFT may not use (12 atoms): 19 s on 4 vCPUs (Intel Xeon).", "r²SCAN single point, 3 runs (12 atoms): from 14 s (160 k-points, light settings) to 19 s (240 k-points, light settings) on 4 vCPUs (AMD EPYC), summing to 50 s.", "r²SCAN single point, 7 runs: from 12 s (12 atoms, 160 k-points, spin-polarised, light settings) to 26 s (24 atoms, 120 k-points, spin-polarised, light settings) on 16 vCPUs (AMD EPYC), summing to 2.1 min.", "r²SCAN relaxation, 2 runs (12 atoms, 160 k-points, spin-polarised, 7 steps): 36 s each on 16 vCPUs (AMD EPYC).", "r²SCAN single point with band energies (12 atoms, 160 k-points, bands at 150 k-points): 14 s on 16 vCPUs (AMD EPYC).", "Together these used 61 vCPU-minutes."]}}